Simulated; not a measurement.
{"series": "Ag adatoms on faces of Pt", "what_changes": "the face", "about": "These values are gathered from the members' own records, and the series may have further members that aren't given here. A pair of members is compared in the methods that have both. The methods disagree on it if two put it in opposite orders, each by more than any stated margin, and it's otherwise too close to tell if one is within that margin. Signs are counted likewise. A percentage is null where the mean size is within the margin. Agreement between methods doesn't show that they're right.", "quantities": [{"quantity": "barrier for hopping, in the easiest direction, in eV", "methods_and_checks": ["Plane-wave PAW in the DFT code. Sites and paths were searched on a learned potential that was corrected to each member's first method, and were converged in every semilocal one, while any hybrid's values are single points. A barrier for hopping is the highest saddle on the lowest route that was found from the adatom's lowest site to a copy of it, less that site's energy. On flat faces, mostly of metals, r²SCAN+rVV10's barriers have a median error of 26% against 87 measurements, which misses our mark of 20%."], "members": [{"member": "Pt(100)", "r²SCAN+rVV10": 0.556, "PBEsol": 0.597, "RPBE": 0.419}, {"member": "Pt(111)", "note": "Its own record lists a doubt.", "r²SCAN+rVV10": 0.126, "PBEsol": 0.132, "RPBE": 0.1}], "agreement": {"margin": 0.02, "all methods": {"on_each_member's_sign": {"agree": 2, "disagree": 0}, "on_each_pair's_order": {"agree": 1, "disagree": 0}}, "PBEsol against r²SCAN+rVV10": {"on_each_member's_sign": {"agree": 2, "disagree": 0}, "on_each_pair's_order": {"agree": 1, "disagree": 0}, "mean_difference": 0.0235, "mean_absolute_difference_as_percent_of_the_mean_size": 6.9, "mean_absolute_difference_in_changes_between_members_as_percent_of_their_mean_size": 8.1}, "RPBE against r²SCAN+rVV10": {"on_each_member's_sign": {"agree": 2, "disagree": 0}, "on_each_pair's_order": {"agree": 1, "disagree": 0}, "mean_difference": -0.0815, "mean_absolute_difference_as_percent_of_the_mean_size": 23.9, "mean_absolute_difference_in_changes_between_members_as_percent_of_their_mean_size": 25.8}}}, {"quantity": "adsorption energy, in eV", "methods_and_checks": ["Plane-wave PAW in the DFT code. Sites and paths were searched on a learned potential that was corrected to each member's first method, and were converged in every semilocal one, while any hybrid's values are single points. An adsorption energy is from the clean slab and the free atom, and is negative where the atom binds. Against 26 measured adsorption energies of metal atoms, nearly all on metals, r²SCAN+rVV10's median error is 26% (0.53 eV; always guessing the measured median gives 15%), and it binds too strongly in 21. That misses our mark of 10%."], "members": [{"member": "Pt(100)", "r²SCAN+rVV10": -3.541, "PBEsol": -3.411, "RPBE": -2.466}, {"member": "Pt(111)", "note": "Its own record lists a doubt.", "r²SCAN+rVV10": -3.063, "PBEsol": -2.894, "RPBE": -2.111}], "agreement": {"margin": 0.02, "all methods": {"on_each_member's_sign": {"agree": 2, "disagree": 0}, "on_each_pair's_order": {"agree": 1, "disagree": 0}}, "PBEsol against r²SCAN+rVV10": {"on_each_member's_sign": {"agree": 2, "disagree": 0}, "on_each_pair's_order": {"agree": 1, "disagree": 0}, "mean_difference": 0.149, "mean_absolute_difference_as_percent_of_the_mean_size": 4.5, "mean_absolute_difference_in_changes_between_members_as_percent_of_their_mean_size": 8.2}, "RPBE against r²SCAN+rVV10": {"on_each_member's_sign": {"agree": 2, "disagree": 0}, "on_each_pair's_order": {"agree": 1, "disagree": 0}, "mean_difference": 1.01, "mean_absolute_difference_as_percent_of_the_mean_size": 30.7, "mean_absolute_difference_in_changes_between_members_as_percent_of_their_mean_size": 25.7}}}]}